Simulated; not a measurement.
{"formula": "La3Pt8Al", "space_group": "R3m", "property": "orbital make-up of the electronic states", "method": {"name": "r²SCAN, with Löwdin's projections of the states", "program": "our DFT code", "known_error": "In our tests on 61 crystals, our DFT code and VASP agreed within 0.05 eV on a centre and 1 point on a share nine times in ten, but another choice of orbitals often changes a share by 10 to 60% of itself, and typically moves a centre by 0.1 eV, or by 0.3 for an early metal's d and 0.7 for a metal's p."}, "notes": ["Our DFT code projects the states on free atoms' orbitals, made orthogonal by Löwdin's method, and our own script averages over energy, so counts and shares are approximate.", "A shell's centre is the mean energy of the middle 80% of its filled states, over all its element's atoms, and its marks are the means around their 10% and 90% points. Its count includes its share of the bonds, so a formally empty shell has one too.", "Energies are from the Fermi level, and states are counted down to −12 eV, or −17 for La 5d and Al 3p. A shell may have gaps between its marks, so its centre is a mean and needn't be a level. Weight in a distant band can pull a mark far out, and the centre too.", "Densities of states are of both spins, and are converged to about 5%, except beside narrow peaks and in dips. Those at the Fermi level are averaged over about 0.1 eV, so beside a steep edge they take in its tail.", "The rest of the states lies in shells that aren't named, such as most elements' outer s, or in no orbital, as between the atoms. Most metals' empty p shells aren't projected on, so their neighbours' counts and shares take in part of that weight.", "The d shell of La is wide enough to take in part of the neighbours' states, so its weight in the filled states and at the Fermi level can be too high.", "The f shell of La is empty in the free atom, so its count is mixed in from other states, and its weight in the filled states and at the Fermi level depends much on the projection.", "These states are calculated without spin–orbit coupling, which would split Pt 5d."], "values": {"filled_shells": {"La 5d": {"electrons_per_atom": 2.2, "centre_eV": -3.43, "lower_mark_eV": -6.1, "upper_mark_eV": -0.7}, "La 4f": {"electrons_per_atom": 0.2, "centre_eV": -2.57, "lower_mark_eV": -5.0, "upper_mark_eV": -0.5}, "Pt 5d": {"electrons_per_atom": 8.9, "centre_eV": -3.52, "lower_mark_eV": -5.6, "upper_mark_eV": -1.5}, "Al 3p": {"electrons_per_atom": 1.8, "centre_eV": -3.51, "lower_mark_eV": -6.6, "upper_mark_eV": -0.5}}, "states_at_the_fermi_level_per_eV_per_atom": 0.62, "mean_states_per_eV_per_atom_in_ranges_from_the_fermi_level": {"−1.5 to 0 eV": 0.54, "−0.3 to 0 eV": 0.48, "0 to 0.3 eV": 0.49, "0 to 1.5 eV": 0.55}, "shares_at_the_fermi_level_percent": {"Pt 5d": 36, "La 5d": 25, "Al 3p": 11, "La 4f": 4, "the rest": 24}, "states_at_the_fermi_level_per_eV_per_atom_of_its_element": {"La 5d": 0.62, "La 4f": 0.087, "Pt 5d": 0.34, "Al 3p": 0.83}}, "structure": {"cell": {"a": 5.517, "c": 26.848}, "sites": [["La", "3a", 0, 0, 0], ["La", "3a", 0, 0, 0.1314], ["La", "3a", 0, 0, 0.5239], ["Pt", "3a", 0, 0, 0.3189], ["Pt", "3a", 0, 0, 0.8205], ["Pt", "9b", 0.1643, 0.8357, 0.4043], ["Pt", "9b", 0.1682, 0.8318, 0.9033], ["Al", "3a", 0, 0, 0.6644]], "relaxed_in": "r²SCAN", "starting_structure": "a calculated one from the Alexandria database"}, "ground_state": {"method": "r²SCAN", "program": "our DFT code", "energy_above_hull_meV_per_atom": 111, "magnetic_order": "none"}, "notes_on_the_results": {"notes": ["Within 1.5 eV of the Fermi level the density of states, per eV and atom and averaged over about 0.1 eV, is highest (1.09) at +1.40 eV. Within 1.5 eV of the Fermi level it is lowest (0.25) at +0.30 eV."]}, "run_times": {"this_property": ["Our DFT code, r²SCAN single point with density of states (12 atoms, 8×8×8 k-mesh, 14×14×14 k-mesh for the density of states): 2.4 min on 16 vCPUs (Intel Xeon)."]}}